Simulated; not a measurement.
{"material": "CrB on CdZnTe₂(110)", "family": "metallic compounds on III–V and II–VI semiconductors", "design": {"semiconductor": "CdZnTe2", "face": "(110)", "contact": "CrB"}, "name": "CrB on CdZnTe₂(110)", "semiconductor": "CdZnTe2", "semiconductor_face": "(110)", "contact": "CrB", "contact_structure": "relaxed from COD 9008948", "contact_space_group": "Cmcm", "spin": "none, so any magnetic order is left out", "terminating_element": null, "segregated_element": null, "method": "Periodic cells of alternating semiconductor and contact, each with two interfaces and its own orientation of the contact, which takes the strain. The learned potential PET-MAD chose each cell's endings and arrangement. Our DFT code then relaxed all but the semiconductor's middle in r²SCAN (PAW, 480 eV). A barrier joins r²SCAN's Fermi level to the bulk's HSE06 band edges through the electrostatic potential in that middle, with spin–orbit coupling in the valence edge. It and the interface energy are means of the cell's two interfaces. The interface energy is against the bulk semiconductor and the strained contact, whose strain energy is the learned potential's, at the chemical potentials given, which are in the middle of any range that is left free, and against the pure element for any added atoms. That with no reservoir has each cell at the potentials that favour it least, of those that the two crystals allow with the difference between the two mixed elements held as given. A relaxation has settled once its forces are under 0.12 eV/Å and the next step promises under 0.03 eV, or once they are under 0.35 eV/Å and two steps have gained under 0.03 eV.", "check_against_measurements": {"summary": "This method failed its comparison with measurements on such contacts. Against 47 published barriers of cleanly laid contacts on III–V crystals, nearly all pure metals and two on an antimony-covered face, it was 0.30 eV off (root mean square), and 0.19 eV too low on average. The difference between two contacts on one crystal was 0.22 eV off, which is worse than the 0.17 eV of predicting none, though the difference between two semiconductors under one metal did beat that. These compounds, the ordered alloys and interface energies are unchecked. So these values are this method's, and aren't known to be a real contact's.", "properties": {}}, "notes": ["every interface is clean and at 0 K; the search lets the outer 3 to 4 Å of each crystal mix, which for a reactive metal can take up most or all of the contact, as that may be only 11 Å thick", "the search is short and can miss the lowest arrangement, and the barriers have no image lowering or band bending", "the k-mesh is shifted to leave out the zone's centre, so states at a band's very edge aren't sampled; a negative barrier means that the Fermi level lies in the band, and its size is rough", "VASP supplied the band edges' small steps from the k-mesh to the true extrema, and the spin–orbit shift", "the two mixed elements' chemical potentials differ as the energies of formation of CdTe and ZnTe do, or as nearly as the contact allows", "CdZnTe₂ is an ordered crystal, which stands for the alloy with equal parts", "a parent compound's calculated gap is 0.2 to 0.4 eV too narrow, so this crystal's is probably narrower than the real alloy's", "the comparison with measurements above has no II–VI crystal; in a separate one, electron barriers on ZnS, ZnTe and CdTe were nearly 0.4 eV too low"], "caution": "Some of these results are doubtful; see the notes after them.", "electron_barrier_eV": 0.46, "hole_barrier_eV": 1.02, "hse06_band_gap_eV": 1.48, "interface_energy_J_per_m2": 2.19, "interface_energy_with_no_reservoir_J_per_m2": 2.34, "values_are": "means over the cells", "cells_without_a_result": 0, "barrier_standard_error_eV": 0.32, "barrier_standard_error_is": "from the difference between a cell's two interfaces", "chemical_potentials_against_the_elements_eV": {"Cd": -0.56, "Zn": -0.56, "Te": -0.56, "Cr": -0.54, "B": -0.54}, "cells": [{"contact_face": "(010)", "contact_strains_percent": [3.2, -1.7], "area_angstrom2": 85.5, "formula": "B80Cd18Cr80Te42Zn20", "electron_barrier_eV": 0.53, "hole_barrier_eV": 0.94, "interface_energy_J_per_m2": 2.14, "rough_electron_barriers_at_the_semiconductors_upper_and_lower_faces_from_the_field_in_its_middle_eV": [1.15, -0.08], "k_mesh": [4, 2, 1], "largest_force_eV_per_angstrom": 0.044, "relaxation_settled": true, "thickest_mixed_layer_angstrom": 0.0, "contact_atoms": 160, "contact_atoms_over_3.6_angstrom_from_the_semiconductors": 116, "structure_from_the_learned_potential": {"lattice_angstrom": [[0.0, 6.376, 0.0], [-13.403, 0.0, 0.0], [-3.455, 2.437, 45.044]], "species": ["Cr", "Cr", "Cr", "Cr", "Cr", "Cr", "Cr", "Cr", "Cr", "Cr", "B", "B", "B", "B", "B", "B", "B", "B", "B", "B", "B", "B", "B", "B", "B", "B", "B", "B", "B", "B", "Cr", "Cr", "Cr", "Cr", "Cr", "Cr", "Cr", "Cr", "Cr", "Cr", "Zn", "Te", "Zn", "Te", "Te", "Te", "Te", "Zn", "Te", "Te", "Te", "Cd", "Cd", "Cd", "Zn", "Te", "Zn", "Te", "Zn", "Te", "Te", "Cd", "Te", "Cd", "Te", "Cd", "Zn", "Te", "Zn", "Te", "Zn", "Te", "Te", "Cd", "Te", "Cd", "Te", "Cd", "Zn", "Te", "Zn", "Te", "Zn", "Te", "Te", "Cd", "Te", "Cd", "Te", "Cd", "Zn", "Te", "Zn", "Te", "Zn", "Te", "Te", "Cd", "Te", "Cd", "Te", "Cd", "Zn", "Te", "Zn", "Zn", "Te", "Te", "Cd", "Cd", "Te", "Te", "Te", "Cd", "Te", "Te", "Te", "Zn", "Te", "Zn", "Cr", "Cr", "Cr", "Cr", "Cr", "Cr", "Cr", "Cr", "Cr", "Cr", "B", "B", "B", "B", "B", "B", "B", "B", "B", "B", "B", "B", "B", "B", "B", "B", "B", "B", "B", "B", "Cr", "Cr", "Cr", "Cr", "Cr", "Cr", "Cr", "Cr", "Cr", "Cr", "Cr", "Cr", "Cr", "Cr", "Cr", "Cr", "Cr", "Cr", "Cr", "Cr", "B", "B", "B", "B", "B", "B", "B", "B", "B", "B", "B", "B", "B", "B", "B", "B", "B", "B", "B", "B", "Cr", "Cr", "Cr", "Cr", "Cr", "Cr", "Cr", "Cr", "Cr", "Cr", "Cr", "Cr", "Cr", "Cr", "Cr", "Cr", "Cr", "Cr", "Cr", "Cr", "B", "B", "B", "B", "B", "B", "B", "B", "B", "B", "B", "B", "B", "B", "B", "B", "B", "B", "B", "B", "Cr", "Cr", "Cr", "Cr", "Cr", "Cr", "Cr", "Cr", "Cr", "Cr"], "cartesian_positions_angstrom": [[-1.2, 3.637, -16.916], [-2.574, 1.073, -16.916], [-3.912, 4.919, -16.907], [-5.234, 2.347, -16.893], [-13.259, 6.175, -16.888], [-11.934, 2.367, -16.874], [-6.573, 6.188, -16.871], [-7.936, 3.643, -16.864], [-9.26, 1.09, -16.86], [-10.598, 4.914, -16.82], [-3.242, 2.98, -16.312], [-0.53, 1.729, -16.303], [-1.888, 5.545, -16.308], [-5.899, 4.284, -16.268], [-7.247, 1.721, -16.255], [-11.274, 0.444, -16.217], [-8.612, 5.547, -16.212], [-4.567, 0.44, -16.219], [-12.617, 4.276, -16.205], [-9.917, 3.006, -16.191], [-2.567, 4.264, -15.387], [-1.219, 0.446, -15.37], [-6.562, 2.996, -15.34], [-7.903, 0.444, -15.302], [-10.598, 1.729, -15.282], [-3.892, 1.707, -15.244], [-13.298, 3.01, -15.231], [-11.96, 5.548, -15.212], [-5.223, 5.552, -15.221], [-9.267, 4.275, -15.186], [-1.888, 2.346, -14.76], [-4.541, 3.629, -14.699], [-7.235, 4.899, -14.657], [-12.653, 1.102, -14.654], [-0.634, 4.934, -14.625], [-3.175, 6.152, -14.625], [-5.913, 1.104, -14.591], [-11.289, 3.597, -14.589], [-8.514, 2.338, -14.57], [-9.938, 6.262, -14.545], [-12.096, 5.324, -12.904], [-2.584, 3.951, -12.888], [-9.504, 4.325, -12.858], [-1.266, 0.679, -12.832], [-6.311, 3.173, -12.825], [-7.82, 0.309, -12.775], [-11.057, 1.697, -12.63], [-4.664, 6.356, -12.576], [-13.188, 4.968, -10.133], [-9.08, 4.677, -10.069], [-4.545, 5.266, -9.981], [-11.286, 2.968, -9.843], [-6.625, 3.384, -9.821], [-2.233, 3.628, -9.844], [-8.936, -0.108, -7.855], [-11.152, 1.316, -7.705], [-4.448, 0.157, -7.681], [-6.751, 1.463, -7.836], [-13.396, -0.058, -7.825], [-2.184, 1.555, -7.929], [-8.936, 4.912, -5.585], [-11.169, 3.188, -5.585], [-4.468, 4.912, -5.585], [-6.702, 3.188, -5.585], [-13.403, 4.912, -5.585], [-2.234, 3.188, -5.585], [-8.936, 0.0, -3.351], [-11.169, 1.464, -3.351], [-4.468, 0.0, -3.351], [-6.702, 1.464, -3.351], [-13.403, 0.0, -3.351], [-2.234, 1.464, -3.351], [-8.936, 4.912, -1.117], [-11.169, 3.188, -1.117], [-4.468, 4.912, -1.117], [-6.702, 3.188, -1.117], [-13.403, 4.912, -1.117], [-2.234, 3.188, -1.117], [-8.936, 0.0, 1.117], [-11.169, 1.464, 1.117], [-4.468, 0.0, 1.117], [-6.702, 1.464, 1.117], [-13.403, 0.0, 1.117], [-2.234, 1.464, 1.117], [-8.936, 4.912, 3.351], [-11.169, 3.188, 3.351], [-4.468, 4.912, 3.351], [-6.702, 3.188, 3.351], [-13.403, 4.912, 3.351], [-2.234, 3.188, 3.351], [-8.936, 0.0, 5.585], [-11.169, 1.464, 5.585], [-4.468, 0.0, 5.585], [-6.702, 1.464, 5.585], [-13.403, 0.0, 5.585], [-2.234, 1.464, 5.585], [-9.001, 4.915, 7.819], [-11.183, 3.066, 7.942], [-4.441, 4.881, 7.786], [-6.752, 3.265, 7.745], [-13.351, 4.93, 7.798], [-2.149, 3.183, 7.828], [-4.473, 0.154, 9.869], [-6.773, 1.422, 9.891], [-13.154, 0.039, 10.053], [-9.081, 0.005, 10.064], [-2.171, 1.406, 10.05], [-11.101, 1.619, 10.324], [-6.844, 3.407, 11.753], [-2.238, 3.606, 11.784], [-13.027, 4.46, 11.82], [-4.615, 5.072, 12.141], [-8.989, 5.009, 12.402], [-11.72, 4.455, 14.318], [-10.748, 1.123, 14.649], [-6.691, 2.209, 14.656], [-1.209, 6.307, 14.718], [-7.969, 5.856, 14.726], [-2.698, 3.247, 14.756], [-5.33, 5.009, 14.783], [-3.252, 5.407, 16.505], [-0.72, 4.185, 16.512], [-8.694, 1.61, 16.502], [-6.019, 0.355, 16.518], [-4.682, 2.858, 16.532], [-10.062, 5.469, 16.526], [-7.318, 4.12, 16.526], [-12.687, 0.365, 16.543], [-11.367, 2.874, 16.562], [-1.986, 1.608, 16.624], [-9.366, 3.538, 17.058], [-12.057, 4.803, 17.083], [-8.028, 6.06, 17.074], [-3.998, 0.951, 17.094], [-13.379, 2.27, 17.105], [-5.318, 4.795, 17.098], [-10.694, 0.979, 17.217], [-1.297, 6.083, 17.229], [-6.683, 2.239, 17.223], [-2.672, 3.516, 17.253], [-4.659, 6.065, 18.094], [-8.696, 4.794, 18.085], [-12.723, 3.541, 18.102], [-7.366, 0.954, 18.119], [-10.015, 2.268, 18.125], [-11.374, 6.067, 18.134], [-6.003, 3.528, 18.134], [-0.618, 0.989, 18.163], [-3.356, 2.23, 18.164], [-1.983, 4.802, 18.17], [-6.68, 5.434, 18.737], [-10.705, 4.165, 18.752], [-9.35, 0.332, 18.76], [-4.015, 4.164, 18.773], [-8.033, 2.889, 18.764], [-13.367, 5.44, 18.781], [-12.041, 1.629, 18.779], [-5.337, 1.595, 18.775], [-2.666, 0.331, 18.788], [-1.307, 2.888, 18.796], [-1.986, 4.798, 20.419], [-12.708, 3.525, 20.402], [-8.692, 4.798, 20.384], [-6.01, 3.523, 20.397], [-3.329, 2.243, 20.414], [-0.644, 0.977, 20.417], [-11.372, 6.075, 20.402], [-10.03, 2.253, 20.398], [-7.353, 0.969, 20.393], [-4.671, 6.072, 20.395], [-1.318, 2.885, 21.028], [-12.04, 1.611, 21.022], [-8.023, 2.885, 21.007], [-5.344, 1.609, 21.014], [-2.658, 0.333, 21.024], [-13.38, 5.437, 21.022], [-10.701, 4.163, 21.011], [-9.363, 0.336, 21.007], [-6.684, 5.435, 21.001], [-4.0, 4.159, 21.015], [-0.645, 4.161, 22.045], [-11.371, 2.888, 22.037], [-7.354, 4.162, 22.024], [-4.672, 2.885, 22.034], [-1.988, 1.609, 22.046], [-12.709, 0.335, 22.043], [-10.031, 5.437, 22.029], [-8.693, 1.611, 22.028], [-6.014, 0.333, 22.027], [-3.331, 5.435, 22.039], [-13.379, 2.25, 22.656], [-10.702, 0.974, 22.648], [-6.685, 2.248, 22.639], [-4.003, 0.971, 22.646], [-1.317, 6.074, 22.657], [-12.04, 4.8, 22.652], [-9.363, 3.526, 22.641], [-8.025, 6.074, 22.637], [-5.344, 4.799, 22.64], [-2.66, 3.523, 22.653], [-0.645, 4.16, 24.294], [-11.376, 2.886, 24.289], [-7.357, 4.16, 24.274], [-4.666, 2.883, 24.276], [-1.982, 1.607, 24.292], [-12.713, 0.336, 24.295], [-10.037, 5.437, 24.282], [-8.698, 1.611, 24.278], [-6.011, 0.334, 24.272], [-3.321, 5.434, 24.284], [-13.382, 2.247, 24.91], [-10.708, 0.974, 24.899], [-6.686, 2.247, 24.879], [-3.994, 0.969, 24.888], [-1.315, 6.073, 24.907], [-12.046, 4.8, 24.904], [-9.368, 3.523, 24.89], [-8.028, 6.074, 24.882], [-5.34, 4.796, 24.879], [-2.654, 3.519, 24.896], [-12.714, 3.524, 25.929], [-10.038, 2.249, 25.917], [-6.012, 3.522, 25.896], [-3.326, 2.244, 25.912], [-0.647, 0.973, 25.938], [-11.376, 6.075, 25.924], [-8.698, 4.8, 25.906], [-7.355, 0.972, 25.899], [-4.669, 6.071, 25.899], [-1.985, 4.795, 25.921], [-12.046, 1.61, 26.545], [-9.364, 0.338, 26.522], [-5.342, 1.608, 26.501], [-2.655, 0.332, 26.538], [-13.384, 5.439, 26.55], [-10.706, 4.162, 26.529], [-8.028, 2.886, 26.522], [-6.687, 5.433, 26.502], [-3.997, 4.161, 26.511], [-1.319, 2.885, 26.545]]}, "structure_relaxed_in_r2scan": {"lattice_angstrom": [[0.0, 6.376, 0.0], [-13.403, 0.0, 0.0], [-3.464, 2.437, 45.024]], "species": ["Cr", "Cr", "Cr", "Cr", "Cr", "Cr", "Cr", "Cr", "Cr", "Cr", "B", "B", "B", "B", "B", "B", "B", "B", "B", "B", "B", "B", "B", "B", "B", "B", "B", "B", "B", "B", "Cr", "Cr", "Cr", "Cr", "Cr", "Cr", "Cr", "Cr", "Cr", "Cr", "Zn", "Te", "Zn", "Te", "Te", "Te", "Te", "Zn", "Te", "Te", "Te", "Cd", "Cd", "Cd", "Zn", "Te", "Zn", "Te", "Zn", "Te", "Te", "Cd", "Te", "Cd", "Te", "Cd", "Zn", "Te", "Zn", "Te", "Zn", "Te", "Te", "Cd", "Te", "Cd", "Te", "Cd", "Zn", "Te", "Zn", "Te", "Zn", "Te", "Te", "Cd", "Te", "Cd", "Te", "Cd", "Zn", "Te", "Zn", "Te", "Zn", "Te", "Te", "Cd", "Te", "Cd", "Te", "Cd", "Zn", "Te", "Zn", "Zn", "Te", "Te", "Cd", "Cd", "Te", "Te", "Te", "Cd", "Te", "Te", "Te", "Zn", "Te", "Zn", "Cr", "Cr", "Cr", "Cr", "Cr", "Cr", "Cr", "Cr", "Cr", "Cr", "B", "B", "B", "B", "B", "B", "B", "B", "B", "B", "B", "B", "B", "B", "B", "B", "B", "B", "B", "B", "Cr", "Cr", "Cr", "Cr", "Cr", "Cr", "Cr", "Cr", "Cr", "Cr", "Cr", "Cr", "Cr", "Cr", "Cr", "Cr", "Cr", "Cr", "Cr", "Cr", "B", "B", "B", "B", "B", "B", "B", "B", "B", "B", "B", "B", "B", "B", "B", "B", "B", "B", "B", "B", "Cr", "Cr", "Cr", "Cr", "Cr", "Cr", "Cr", "Cr", "Cr", "Cr", "Cr", "Cr", "Cr", "Cr", "Cr", "Cr", "Cr", "Cr", "Cr", "Cr", "B", "B", "B", "B", "B", "B", "B", "B", "B", "B", "B", "B", "B", "B", "B", "B", "B", "B", "B", "B", "Cr", "Cr", "Cr", "Cr", "Cr", "Cr", "Cr", "Cr", "Cr", "Cr"], "cartesian_positions_angstrom": [[-1.187, 3.639, -16.91], [-2.565, 1.079, -16.91], [-3.903, 4.927, -16.899], [-5.223, 2.348, -16.879], [-13.259, 6.172, -16.886], [-11.924, 2.366, -16.858], [-6.562, 6.186, -16.862], [-7.922, 3.646, -16.869], [-9.258, 1.081, -16.861], [-10.587, 4.921, -16.815], [-3.234, 2.987, -16.292], [-0.519, 1.73, -16.277], [-1.876, 5.549, -16.282], [-5.883, 4.289, -16.243], [-7.238, 1.722, -16.243], [-11.276, 0.441, -16.195], [-8.596, 5.543, -16.195], [-4.559, 0.446, -16.201], [-12.604, 4.276, -16.188], [-9.905, 3.006, -16.184], [-2.559, 4.269, -15.361], [-1.208, 0.448, -15.342], [-6.554, 3.004, -15.317], [-7.899, 0.446, -15.281], [-10.581, 1.722, -15.253], [-3.882, 1.716, -15.238], [-13.287, 3.009, -15.222], [-11.954, 5.538, -15.186], [-5.211, 5.558, -15.203], [-9.253, 4.272, -15.172], [-1.879, 2.355, -14.742], [-4.529, 3.637, -14.67], [-7.222, 4.896, -14.632], [-12.648, 1.095, -14.641], [-0.614, 4.927, -14.616], [-3.175, 6.169, -14.622], [-5.9, 1.106, -14.581], [-11.277, 3.588, -14.576], [-8.51, 2.35, -14.608], [-9.942, 6.248, -14.54], [-12.125, 5.24, -12.863], [-2.555, 3.973, -12.892], [-9.507, 4.293, -12.859], [-1.317, 0.695, -12.85], [-6.284, 3.14, -12.82], [-7.842, 0.34, -12.784], [-11.2, 1.728, -12.554], [-4.683, 6.327, -12.604], [-13.211, 4.992, -10.118], [-9.092, 4.658, -10.087], [-4.574, 5.261, -10.016], [-11.342, 2.953, -9.875], [-6.648, 3.358, -9.851], [-2.252, 3.641, -9.877], [-8.946, -0.127, -7.885], [-11.155, 1.322, -7.705], [-4.454, 0.151, -7.7], [-6.757, 1.454, -7.834], [-13.406, -0.053, -7.825], [-2.196, 1.566, -7.935], [-8.936, 4.912, -5.585], [-11.169, 3.188, -5.585], [-4.468, 4.912, -5.585], [-6.702, 3.188, -5.585], [-13.403, 4.912, -5.585], [-2.234, 3.188, -5.585], [-8.936, 0.0, -3.351], [-11.169, 1.464, -3.351], [-4.468, 0.0, -3.351], [-6.702, 1.464, -3.351], [-13.403, 0.0, -3.351], [-2.234, 1.464, -3.351], [-8.936, 4.912, -1.117], [-11.169, 3.188, -1.117], [-4.468, 4.912, -1.117], [-6.702, 3.188, -1.117], [-13.403, 4.912, -1.117], [-2.234, 3.188, -1.117], [-8.936, 0.0, 1.117], [-11.169, 1.464, 1.117], [-4.468, 0.0, 1.117], [-6.702, 1.464, 1.117], [-13.403, 0.0, 1.117], [-2.234, 1.464, 1.117], [-8.936, 4.912, 3.351], [-11.169, 3.188, 3.351], [-4.468, 4.912, 3.351], [-6.702, 3.188, 3.351], [-13.403, 4.912, 3.351], [-2.234, 3.188, 3.351], [-8.936, 0.0, 5.585], [-11.169, 1.464, 5.585], [-4.468, 0.0, 5.585], [-6.702, 1.464, 5.585], [-13.403, 0.0, 5.585], [-2.234, 1.464, 5.585], [-9.0, 4.904, 7.8], [-11.188, 3.076, 7.938], [-4.441, 4.882, 7.785], [-6.75, 3.262, 7.765], [-13.363, 4.925, 7.79], [-2.159, 3.169, 7.856], [-4.494, 0.148, 9.88], [-6.795, 1.409, 9.896], [-13.149, 0.052, 10.037], [-9.105, -0.02, 10.058], [-2.183, 1.4, 10.082], [-11.096, 1.618, 10.299], [-6.909, 3.36, 11.8], [-2.244, 3.636, 11.773], [-13.045, 4.5, 11.831], [-4.653, 5.027, 12.131], [-9.022, 5.014, 12.419], [-11.748, 4.347, 14.329], [-10.757, 1.142, 14.676], [-6.691, 2.239, 14.675], [-1.254, 6.321, 14.74], [-7.983, 5.789, 14.732], [-2.654, 3.254, 14.77], [-5.282, 5.176, 14.742], [-3.283, 5.418, 16.53], [-0.707, 4.171, 16.542], [-8.7, 1.608, 16.528], [-6.029, 0.356, 16.538], [-4.673, 2.875, 16.541], [-10.047, 5.464, 16.551], [-7.323, 4.132, 16.548], [-12.704, 0.353, 16.549], [-11.363, 2.87, 16.578], [-1.985, 1.613, 16.624], [-9.367, 3.541, 17.074], [-12.044, 4.795, 17.091], [-8.025, 6.061, 17.092], [-4.01, 0.958, 17.111], [-13.372, 2.266, 17.119], [-5.335, 4.804, 17.101], [-10.696, 0.975, 17.204], [-1.304, 6.084, 17.216], [-6.684, 2.243, 17.215], [-2.675, 3.519, 17.241], [-4.672, 6.067, 18.102], [-8.693, 4.795, 18.099], [-12.717, 3.538, 18.111], [-7.367, 0.956, 18.123], [-10.018, 2.265, 18.124], [-11.374, 6.064, 18.132], [-6.005, 3.534, 18.131], [-0.623, 0.985, 18.159], [-3.358, 2.235, 18.159], [-1.988, 4.803, 18.161], [-6.684, 5.435, 18.769], [-10.699, 4.165, 18.776], [-9.348, 0.331, 18.781], [-4.016, 4.169, 18.784], [-8.035, 2.886, 18.783], [-13.367, 5.436, 18.79], [-12.049, 1.62, 18.791], [-5.334, 1.602, 18.787], [-2.678, 0.333, 18.797], [-1.303, 2.887, 18.805], [-1.987, 4.799, 20.402], [-12.712, 3.522, 20.393], [-8.694, 4.8, 20.38], [-6.016, 3.525, 20.387], [-3.333, 2.242, 20.403], [-0.646, 0.977, 20.406], [-11.369, 6.074, 20.39], [-10.035, 2.252, 20.386], [-7.354, 0.972, 20.385], [-4.672, 6.075, 20.39], [-1.318, 2.885, 21.033], [-12.042, 1.61, 21.025], [-8.025, 2.886, 21.016], [-5.343, 1.61, 21.019], [-2.659, 0.336, 21.029], [-13.38, 5.436, 21.027], [-10.702, 4.162, 21.018], [-9.364, 0.337, 21.017], [-6.684, 5.436, 21.011], [-4.002, 4.161, 21.02], [-0.646, 4.161, 22.048], [-11.372, 2.887, 22.041], [-7.355, 4.163, 22.031], [-4.674, 2.886, 22.038], [-1.989, 1.609, 22.05], [-12.709, 0.336, 22.047], [-10.032, 5.438, 22.037], [-8.695, 1.613, 22.035], [-6.014, 0.333, 22.034], [-3.332, 5.435, 22.04], [-13.378, 2.25, 22.651], [-10.703, 0.974, 22.64], [-6.684, 2.248, 22.632], [-4.004, 0.972, 22.64], [-1.316, 6.073, 22.647], [-12.04, 4.799, 22.644], [-9.363, 3.524, 22.638], [-8.027, 6.075, 22.632], [-5.341, 4.797, 22.633], [-2.663, 3.524, 22.641], [-0.65, 4.158, 24.3], [-11.377, 2.886, 24.293], [-7.359, 4.162, 24.277], [-4.666, 2.882, 24.284], [-1.981, 1.608, 24.298], [-12.717, 0.335, 24.299], [-10.037, 5.438, 24.291], [-8.702, 1.614, 24.283], [-6.012, 0.338, 24.281], [-3.32, 5.434, 24.285], [-13.384, 2.245, 24.906], [-10.708, 0.974, 24.894], [-6.687, 2.25, 24.876], [-3.993, 0.97, 24.882], [-1.315, 6.074, 24.904], [-12.047, 4.799, 24.898], [-9.368, 3.525, 24.889], [-8.028, 6.075, 24.878], [-5.339, 4.798, 24.873], [-2.653, 3.52, 24.891], [-12.715, 3.524, 25.919], [-10.037, 2.25, 25.912], [-6.013, 3.525, 25.89], [-3.326, 2.243, 25.904], [-0.647, 0.972, 25.935], [-11.376, 6.075, 25.916], [-8.697, 4.802, 25.903], [-7.357, 0.975, 25.893], [-4.667, 6.071, 25.891], [-1.986, 4.795, 25.918], [-12.044, 1.61, 26.549], [-9.361, 0.342, 26.526], [-5.341, 1.609, 26.511], [-2.658, 0.329, 26.539], [-13.384, 5.435, 26.551], [-10.709, 4.162, 26.535], [-8.026, 2.888, 26.525], [-6.685, 5.437, 26.506], [-3.996, 4.162, 26.516], [-1.319, 2.882, 26.551]]}}, {"contact_face": "(010)", "contact_strains_percent": [3.3, -1.8], "area_angstrom2": 85.5, "formula": "B80Cd16Cr80Te35Zn17", "electron_barrier_eV": 0.38, "hole_barrier_eV": 1.09, "interface_energy_J_per_m2": 2.24, "rough_electron_barriers_at_the_semiconductors_upper_and_lower_faces_from_the_field_in_its_middle_eV": [0.6, 0.17], "depth_of_the_deepest_atom_whose_bonding_differs_from_the_bulks_angstrom": 4.8, "k_mesh": [4, 2, 1], "largest_force_eV_per_angstrom": 0.091, "relaxation_settled": true, "thickest_mixed_layer_angstrom": 0.0, "contact_atoms": 160, "contact_atoms_over_3.6_angstrom_from_the_semiconductors": 116, "structure_from_the_learned_potential": {"lattice_angstrom": [[0.0, 6.376, 0.0], [-13.403, 0.0, 0.0], [-2.24, -2.11, 40.808]], "species": ["Cr", "Cr", "Cr", "Cr", "Cr", "Cr", "Cr", "Cr", "Cr", "Cr", "B", "B", "B", "B", "B", "B", "B", "B", "B", "B", "B", "B", "B", "B", "B", "B", "B", "B", "B", "B", "Cr", "Cr", "Cr", "Cr", "Cr", "Cr", "Cr", "Cr", "Cr", "Cr", "Zn", "Zn", "Zn", "Te", "Te", "Te", "Te", "Te", "Te", "Te", "Cd", "Cd", "Cd", "Zn", "Te", "Zn", "Te", "Zn", "Te", "Te", "Cd", "Te", "Cd", "Te", "Cd", "Zn", "Te", "Zn", "Te", "Zn", "Te", "Te", "Cd", "Te", "Cd", "Te", "Cd", "Zn", "Te", "Zn", "Te", "Zn", "Te", "Te", "Cd", "Te", "Cd", "Te", "Cd", "Zn", "Te", "Zn", "Te", "Zn", "Te", "Te", "Cd", "Te", "Cd", "Te", "Cd", "Cd", "Te", "Te", "Te", "Zn", "Zn", "Te", "Cr", "Cr", "Cr", "Cr", "Cr", "Cr", "Cr", "Cr", "Cr", "Cr", "B", "B", "B", "B", "B", "B", "B", "B", "B", "B", "B", "B", "B", "B", "B", "B", "B", "B", "B", "B", "Cr", "Cr", "Cr", "Cr", "Cr", "Cr", "Cr", "Cr", "Cr", "Cr", "Cr", "Cr", "Cr", "Cr", "Cr", "Cr", "Cr", "Cr", "Cr", "Cr", "B", "B", "B", "B", "B", "B", "B", "B", "B", "B", "B", "B", "B", "B", "B", "B", "B", "B", "B", "B", "Cr", "Cr", "Cr", "Cr", "Cr", "Cr", "Cr", "Cr", "Cr", "Cr", "Cr", "Cr", "Cr", "Cr", "Cr", "Cr", "Cr", "Cr", "Cr", "Cr", "B", "B", "B", "B", "B", "B", "B", "B", "B", "B", "B", "B", "B", "B", "B", "B", "B", "B", "B", "B", "Cr", "Cr", "Cr", "Cr", "Cr", "Cr", "Cr", "Cr", "Cr", "Cr"], "cartesian_positions_angstrom": [[-2.138, 4.876, -16.771], [-0.776, 2.314, -16.762], [-3.491, 1.055, -16.761], [-6.153, 6.151, -16.738], [-11.518, 3.601, -16.738], [-10.164, 1.036, -16.731], [-7.503, 2.339, -16.728], [-12.852, 6.137, -16.724], [-4.819, 3.617, -16.723], [-8.838, 4.875, -16.705], [-2.826, 2.972, -16.127], [-1.446, 0.397, -16.124], [-5.482, 1.704, -16.099], [-12.19, 1.668, -16.094], [-0.114, 4.234, -16.093], [-4.158, 5.514, -16.087], [-9.485, 2.961, -16.064], [-8.175, 0.409, -16.063], [-6.834, 4.251, -16.05], [-10.847, 5.507, -16.049], [-1.46, 3.585, -15.221], [-2.814, 6.162, -15.203], [-10.843, 2.308, -15.185], [-6.824, 1.057, -15.176], [-12.212, 4.881, -15.08], [-4.153, 2.363, -15.08], [-5.468, 4.876, -15.07], [-0.114, 1.009, -15.076], [-9.498, 6.129, -15.057], [-8.17, 3.627, -15.019], [-2.138, 1.682, -14.586], [-6.167, 2.953, -14.494], [-4.829, 0.45, -14.49], [-12.846, 2.934, -14.488], [-10.226, 4.19, -14.468], [-11.498, 0.432, -14.462], [-7.452, 5.553, -14.459], [-0.888, 5.474, -14.466], [-3.385, 4.274, -14.462], [-8.824, 1.685, -14.442], [-12.238, 5.078, -12.778], [-5.463, 4.753, -12.765], [-9.532, 5.894, -12.733], [-1.46, 3.307, -12.722], [-2.832, 0.03, -12.682], [-10.855, 2.284, -12.608], [-6.773, 1.201, -12.579], [-8.95, 5.066, -10.134], [-13.246, 5.153, -10.036], [-4.645, 4.736, -10.037], [-6.922, 3.095, -10.014], [-11.148, 3.346, -9.778], [-2.122, 3.493, -9.786], [-8.921, -0.031, -7.788], [-11.12, 1.466, -7.783], [-4.52, -0.046, -7.85], [-6.734, 1.427, -7.812], [-13.372, 0.081, -7.732], [-2.256, 1.451, -7.878], [-8.936, 4.912, -5.585], [-11.169, 3.188, -5.585], [-4.468, 4.912, -5.585], [-6.702, 3.188, -5.585], [-13.403, 4.912, -5.585], [-2.234, 3.188, -5.585], [-8.936, 0.0, -3.351], [-11.169, 1.464, -3.351], [-4.468, 0.0, -3.351], [-6.702, 1.464, -3.351], [-13.403, 0.0, -3.351], [-2.234, 1.464, -3.351], [-8.936, 4.912, -1.117], [-11.169, 3.188, -1.117], [-4.468, 4.912, -1.117], [-6.702, 3.188, -1.117], [-13.403, 4.912, -1.117], [-2.234, 3.188, -1.117], [-8.936, 0.0, 1.117], [-11.169, 1.464, 1.117], [-4.468, 0.0, 1.117], [-6.702, 1.464, 1.117], [-13.403, 0.0, 1.117], [-2.234, 1.464, 1.117], [-8.936, 4.912, 3.351], [-11.169, 3.188, 3.351], [-4.468, 4.912, 3.351], [-6.702, 3.188, 3.351], [-13.403, 4.912, 3.351], [-2.234, 3.188, 3.351], [-8.936, 0.0, 5.585], [-11.169, 1.464, 5.585], [-4.468, 0.0, 5.585], [-6.702, 1.464, 5.585], [-13.403, 0.0, 5.585], [-2.234, 1.464, 5.585], [-8.933, 4.968, 7.715], [-11.139, 3.18, 7.784], [-4.476, 5.087, 7.985], [-6.691, 3.34, 7.664], [-13.41, 4.94, 7.843], [-2.286, 3.456, 7.485], [-12.52, 2.376, 10.232], [-1.876, 0.949, 10.506], [-11.107, 6.139, 10.573], [-5.789, 2.123, 10.558], [-4.485, 5.724, 10.702], [-0.53, 4.657, 10.677], [-9.482, 3.184, 10.68], [-1.034, 2.75, 12.393], [-11.672, 4.073, 12.402], [-2.351, 5.35, 12.406], [-3.721, 1.491, 12.416], [-13.098, 0.244, 12.418], [-9.145, 5.273, 12.442], [-5.086, 3.989, 12.451], [-6.352, 0.238, 12.464], [-7.661, 2.721, 12.481], [-10.391, 1.471, 12.496], [-3.038, 3.418, 12.974], [-7.068, 4.698, 12.989], [-0.346, 4.675, 13.005], [-4.373, 5.928, 13.019], [-8.374, 0.801, 13.022], [-12.417, 2.154, 13.028], [-1.699, 0.859, 13.108], [-11.082, 5.962, 13.138], [-9.718, 3.378, 13.154], [-5.699, 2.103, 13.166], [-1.698, 4.041, 13.985], [-5.717, 5.304, 14.02], [-12.429, 5.314, 14.02], [-3.042, 0.207, 14.019], [-0.352, 1.505, 14.026], [-8.374, 4.037, 14.043], [-4.351, 2.766, 14.042], [-11.086, 2.767, 14.053], [-9.72, 0.203, 14.067], [-7.049, 1.458, 14.076], [-13.088, 3.413, 14.66], [-3.698, 4.676, 14.664], [-2.365, 2.136, 14.676], [-1.022, 5.949, 14.675], [-7.722, 5.935, 14.69], [-11.761, 0.857, 14.695], [-6.381, 3.405, 14.704], [-9.046, 2.115, 14.707], [-5.026, 0.832, 14.7], [-10.405, 4.674, 14.712], [-1.692, 4.04, 16.284], [-0.353, 1.49, 16.297], [-12.418, 5.315, 16.302], [-4.368, 2.762, 16.301], [-3.03, 0.212, 16.294], [-8.39, 4.035, 16.313], [-7.053, 1.484, 16.315], [-5.712, 5.31, 16.299], [-11.076, 2.762, 16.31], [-9.733, 0.212, 16.316], [-2.361, 2.126, 16.923], [-1.022, 5.952, 16.925], [-13.087, 3.401, 16.923], [-5.04, 0.848, 16.934], [-3.7, 4.675, 16.921], [-9.065, 2.124, 16.943], [-7.723, 5.948, 16.937], [-6.381, 3.396, 16.939], [-11.746, 0.85, 16.936], [-10.406, 4.675, 16.944], [-1.022, 2.765, 17.934], [-13.087, 0.213, 17.94], [-11.749, 4.038, 17.945], [-3.699, 1.487, 17.938], [-2.36, 5.313, 17.933], [-7.724, 2.761, 17.951], [-6.381, 0.209, 17.945], [-5.04, 4.037, 17.939], [-10.407, 1.487, 17.951], [-9.064, 5.312, 17.951], [-1.69, 0.851, 18.563], [-0.353, 4.676, 18.565], [-12.418, 2.127, 18.57], [-4.369, 5.95, 18.563], [-3.028, 3.402, 18.561], [-8.394, 0.849, 18.576], [-7.052, 4.676, 18.571], [-5.71, 2.125, 18.569], [-11.078, 5.952, 18.574], [-9.736, 3.4, 18.577], [-1.018, 2.764, 20.188], [-13.083, 0.212, 20.192], [-11.746, 4.038, 20.197], [-3.7, 1.488, 20.182], [-2.358, 5.313, 20.183], [-7.729, 2.764, 20.194], [-6.388, 0.214, 20.188], [-5.044, 4.039, 20.183], [-10.407, 1.49, 20.199], [-9.068, 5.316, 20.196], [-1.689, 0.849, 20.81], [-0.35, 4.674, 20.818], [-12.414, 2.126, 20.823], [-4.373, 5.951, 20.804], [-3.029, 3.4, 20.806], [-8.398, 0.853, 20.822], [-7.058, 4.678, 20.813], [-5.717, 2.126, 20.809], [-11.076, 5.952, 20.824], [-9.738, 3.402, 20.825], [-0.351, 1.486, 21.826], [-12.415, 5.313, 21.832], [-11.077, 2.764, 21.841], [-3.032, 0.212, 21.814], [-1.69, 4.036, 21.827], [-7.058, 1.491, 21.829], [-5.715, 5.315, 21.815], [-4.373, 2.764, 21.81], [-9.738, 0.215, 21.834], [-8.398, 4.042, 21.829], [-1.02, 5.949, 22.454], [-13.084, 3.4, 22.469], [-11.745, 0.852, 22.468], [-3.7, 4.677, 22.44], [-2.36, 2.124, 22.448], [-7.726, 5.956, 22.456], [-6.388, 3.405, 22.45], [-5.046, 0.852, 22.44], [-10.407, 4.679, 22.468], [-9.068, 2.13, 22.472]]}, "structure_relaxed_in_r2scan": {"lattice_angstrom": [[0.0, 6.376, 0.0], [-13.403, 0.0, 0.0], [-2.23, -2.115, 40.799]], "species": ["Cr", "Cr", "Cr", "Cr", "Cr", "Cr", "Cr", "Cr", "Cr", "Cr", "B", "B", "B", "B", "B", "B", "B", "B", "B", "B", "B", "B", "B", "B", "B", "B", "B", "B", "B", "B", "Cr", "Cr", "Cr", "Cr", "Cr", "Cr", "Cr", "Cr", "Cr", "Cr", "Zn", "Zn", "Zn", "Te", "Te", "Te", "Te", "Te", "Te", "Te", "Cd", "Cd", "Cd", "Zn", "Te", "Zn", "Te", "Zn", "Te", "Te", "Cd", "Te", "Cd", "Te", "Cd", "Zn", "Te", "Zn", "Te", "Zn", "Te", "Te", "Cd", "Te", "Cd", "Te", "Cd", "Zn", "Te", "Zn", "Te", "Zn", "Te", "Te", "Cd", "Te", "Cd", "Te", "Cd", "Zn", "Te", "Zn", "Te", "Zn", "Te", "Te", "Cd", "Te", "Cd", "Te", "Cd", "Cd", "Te", "Te", "Te", "Zn", "Zn", "Te", "Cr", "Cr", "Cr", "Cr", "Cr", "Cr", "Cr", "Cr", "Cr", "Cr", "B", "B", "B", "B", "B", "B", "B", "B", "B", "B", "B", "B", "B", "B", "B", "B", "B", "B", "B", "B", "Cr", "Cr", "Cr", "Cr", "Cr", "Cr", "Cr", "Cr", "Cr", "Cr", "Cr", "Cr", "Cr", "Cr", "Cr", "Cr", "Cr", "Cr", "Cr", "Cr", "B", "B", "B", "B", "B", "B", "B", "B", "B", "B", "B", "B", "B", "B", "B", "B", "B", "B", "B", "B", "Cr", "Cr", "Cr", "Cr", "Cr", "Cr", "Cr", "Cr", "Cr", "Cr", "Cr", "Cr", "Cr", "Cr", "Cr", "Cr", "Cr", "Cr", "Cr", "Cr", "B", "B", "B", "B", "B", "B", "B", "B", "B", "B", "B", "B", "B", "B", "B", "B", "B", "B", "B", "B", "Cr", "Cr", "Cr", "Cr", "Cr", "Cr", "Cr", "Cr", "Cr", "Cr"], "cartesian_positions_angstrom": [[-2.142, 4.878, -16.774], [-0.779, 2.32, -16.765], [-3.504, 1.052, -16.76], [-6.164, 6.147, -16.738], [-11.52, 3.609, -16.744], [-10.17, 1.038, -16.736], [-7.512, 2.338, -16.731], [-12.862, 6.142, -16.721], [-4.819, 3.614, -16.723], [-8.841, 4.874, -16.713], [-2.828, 2.964, -16.115], [-1.454, 0.409, -16.112], [-5.487, 1.704, -16.08], [-12.202, 1.678, -16.087], [-0.112, 4.239, -16.079], [-4.168, 5.516, -16.073], [-9.489, 2.965, -16.063], [-8.184, 0.404, -16.055], [-6.837, 4.246, -16.042], [-10.85, 5.511, -16.042], [-1.465, 3.593, -15.212], [-2.816, 6.161, -15.194], [-10.85, 2.317, -15.184], [-6.833, 1.056, -15.163], [-12.208, 4.89, -15.073], [-4.161, 2.356, -15.079], [-5.476, 4.865, -15.065], [-0.118, 1.021, -15.08], [-9.505, 6.126, -15.055], [-8.173, 3.625, -15.03], [-2.139, 1.685, -14.572], [-6.174, 2.951, -14.479], [-4.834, 0.439, -14.481], [-12.857, 2.946, -14.484], [-10.227, 4.189, -14.472], [-11.5, 0.442, -14.465], [-7.467, 5.548, -14.462], [-0.872, 5.488, -14.462], [-3.408, 4.26, -14.465], [-8.837, 1.686, -14.455], [-12.264, 5.167, -12.756], [-5.475, 4.664, -12.76], [-9.547, 5.867, -12.742], [-1.506, 3.303, -12.72], [-2.818, 0.04, -12.695], [-10.886, 2.313, -12.602], [-6.789, 1.238, -12.571], [-8.906, 5.044, -10.158], [-13.221, 5.143, -10.029], [-4.632, 4.764, -10.033], [-6.872, 3.056, -10.09], [-11.103, 3.333, -9.797], [-2.121, 3.531, -9.793], [-8.9, -0.062, -7.823], [-11.098, 1.458, -7.777], [-4.52, -0.047, -7.865], [-6.726, 1.437, -7.81], [-13.36, 0.085, -7.744], [-2.244, 1.463, -7.887], [-8.936, 4.912, -5.585], [-11.169, 3.188, -5.585], [-4.468, 4.912, -5.585], [-6.702, 3.188, -5.585], [-13.403, 4.912, -5.585], [-2.234, 3.188, -5.585], [-8.936, 0.0, -3.351], [-11.169, 1.464, -3.351], [-4.468, 0.0, -3.351], [-6.702, 1.464, -3.351], [-13.403, 0.0, -3.351], [-2.234, 1.464, -3.351], [-8.936, 4.912, -1.117], [-11.169, 3.188, -1.117], [-4.468, 4.912, -1.117], [-6.702, 3.188, -1.117], [-13.403, 4.912, -1.117], [-2.234, 3.188, -1.117], [-8.936, 0.0, 1.117], [-11.169, 1.464, 1.117], [-4.468, 0.0, 1.117], [-6.702, 1.464, 1.117], [-13.403, 0.0, 1.117], [-2.234, 1.464, 1.117], [-8.936, 4.912, 3.351], [-11.169, 3.188, 3.351], [-4.468, 4.912, 3.351], [-6.702, 3.188, 3.351], [-13.403, 4.912, 3.351], [-2.234, 3.188, 3.351], [-8.936, 0.0, 5.585], [-11.169, 1.464, 5.585], [-4.468, 0.0, 5.585], [-6.702, 1.464, 5.585], [-13.403, 0.0, 5.585], [-2.234, 1.464, 5.585], [-8.959, 4.964, 7.728], [-11.202, 3.163, 7.835], [-4.498, 5.1, 7.958], [-6.704, 3.348, 7.678], [-13.435, 4.998, 7.846], [-2.294, 3.505, 7.443], [-12.535, 2.36, 10.221], [-1.884, 0.936, 10.522], [-11.121, 6.184, 10.567], [-5.808, 2.169, 10.559], [-4.532, 5.663, 10.695], [-0.546, 4.632, 10.69], [-9.484, 3.176, 10.697], [-1.041, 2.749, 12.409], [-11.689, 4.057, 12.404], [-2.349, 5.347, 12.418], [-3.717, 1.498, 12.44], [-13.087, 0.231, 12.424], [-9.112, 5.273, 12.463], [-5.073, 3.991, 12.453], [-6.342, 0.243, 12.466], [-7.66, 2.727, 12.478], [-10.37, 1.466, 12.492], [-3.04, 3.426, 12.995], [-7.051, 4.697, 13.009], [-0.346, 4.668, 13.016], [-4.369, 5.929, 13.024], [-8.36, 0.806, 13.038], [-12.411, 2.144, 13.028], [-1.694, 0.853, 13.115], [-11.068, 5.948, 13.131], [-9.712, 3.378, 13.153], [-5.695, 2.111, 13.156], [-1.697, 4.043, 13.994], [-5.709, 5.308, 14.016], [-12.424, 5.308, 14.015], [-3.043, 0.208, 14.02], [-0.346, 1.5, 14.02], [-8.364, 4.034, 14.04], [-4.349, 2.769, 14.044], [-11.08, 2.76, 14.046], [-9.708, 0.203, 14.061], [-7.046, 1.459, 14.066], [-13.088, 3.405, 14.67], [-3.694, 4.676, 14.681], [-2.36, 2.137, 14.69], [-1.02, 5.945, 14.689], [-7.716, 5.932, 14.697], [-11.755, 0.846, 14.698], [-6.378, 3.406, 14.716], [-9.041, 2.114, 14.724], [-5.024, 0.83, 14.706], [-10.398, 4.67, 14.721], [-1.684, 4.036, 16.281], [-0.349, 1.485, 16.286], [-12.409, 5.312, 16.29], [-4.368, 2.764, 16.296], [-3.021, 0.211, 16.286], [-8.395, 4.03, 16.302], [-7.045, 1.482, 16.307], [-5.707, 5.309, 16.294], [-11.07, 2.76, 16.299], [-9.734, 0.206, 16.307], [-2.357, 2.124, 16.934], [-1.015, 5.949, 16.934], [-13.08, 3.398, 16.932], [-5.035, 0.847, 16.942], [-3.696, 4.675, 16.933], [-9.061, 2.12, 16.954], [-7.72, 5.947, 16.945], [-6.379, 3.397, 16.948], [-11.742, 0.848, 16.942], [-10.402, 4.672, 16.952], [-1.018, 2.763, 17.935], [-13.083, 0.21, 17.938], [-11.744, 4.036, 17.943], [-3.694, 1.485, 17.937], [-2.355, 5.311, 17.932], [-7.72, 2.758, 17.95], [-6.377, 0.208, 17.944], [-5.037, 4.037, 17.94], [-10.403, 1.485, 17.949], [-9.06, 5.309, 17.951], [-1.687, 0.849, 18.558], [-0.347, 4.674, 18.561], [-12.413, 2.122, 18.564], [-4.364, 5.949, 18.56], [-3.026, 3.4, 18.561], [-8.391, 0.844, 18.57], [-7.05, 4.673, 18.565], [-5.705, 2.123, 18.564], [-11.076, 5.949, 18.569], [-9.733, 3.398, 18.571], [-1.016, 2.764, 20.191], [-13.078, 0.21, 20.192], [-11.742, 4.034, 20.196], [-3.697, 1.486, 20.185], [-2.354, 5.311, 20.186], [-7.726, 2.76, 20.199], [-6.386, 0.212, 20.192], [-5.039, 4.036, 20.187], [-10.404, 1.487, 20.2], [-9.064, 5.311, 20.199], [-1.685, 0.848, 20.809], [-0.346, 4.673, 20.816], [-12.411, 2.123, 20.819], [-4.369, 5.949, 20.803], [-3.024, 3.399, 20.808], [-8.395, 0.85, 20.822], [-7.054, 4.674, 20.814], [-5.714, 2.125, 20.81], [-11.072, 5.949, 20.822], [-9.734, 3.398, 20.824], [-0.348, 1.486, 21.814], [-12.411, 5.31, 21.82], [-11.073, 2.761, 21.828], [-3.027, 0.21, 21.803], [-1.687, 4.037, 21.818], [-7.053, 1.486, 21.821], [-5.711, 5.313, 21.804], [-4.37, 2.761, 21.799], [-9.734, 0.211, 21.824], [-8.392, 4.036, 21.821], [-1.011, 5.95, 22.456], [-13.08, 3.397, 22.47], [-11.746, 0.847, 22.47], [-3.7, 4.672, 22.447], [-2.36, 2.121, 22.455], [-7.726, 5.95, 22.462], [-6.378, 3.402, 22.459], [-5.038, 0.849, 22.446], [-10.401, 4.673, 22.473], [-9.066, 2.124, 22.474]]}}], "notes_on_the_results": {"notes": ["in cell 1 the two interfaces together are rich in the semiconductor's anions, as the search could choose among a face's endings and add atoms; a real contact with fewer to draw on could have another barrier", "at electron barriers under 0.16 eV the Fermi level is inside r²SCAN's own conduction band, whose electrons may hold the barrier up", "the search could add or remove atoms at the chemical potentials given, as if from a reservoir, and the interface energy includes what that gained; had the two crystals been their only source, with pure elements left over or the alloy's proportions shifted, the same cells would give 2.34 J/m², or less if those elements reacted in turn"]}, "run_times": ["structure search with the learned potential PET-MAD, 8 runs (214 to 242 atoms): 826 to 1,414 s each on 16 vCPUs (AMD EPYC, Intel Xeon).", "r²SCAN relaxation in our DFT code (240 atoms): 512 s on 60 vCPUs (AMD EPYC).", "r²SCAN single point in our DFT code (240 atoms): 714 s on 60 vCPUs (AMD EPYC).", "r²SCAN relaxation in our DFT code (228 atoms): 473 s on 16 vCPUs (AMD EPYC).", "r²SCAN single point in our DFT code (228 atoms): 179 s on 60 vCPUs (AMD EPYC)."]}